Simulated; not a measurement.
{"formula": "Y2AuSn", "space_group": "P2_1/m", "property": "Mössbauer parameters", "of": {"nucleus": "119Sn"}, "method": {"name": "r²SCAN", "program": "dft", "known_error": "In our tests its isomer shifts missed 27 measured ones by 0.12 mm/s on average, and its splittings were typically a quarter off, and too large for tin(II)."}, "notes": ["The parameters are for atoms at rest. Velocities are for the γ ray of 23.87 keV. The splitting has the sign of eQVzz, for the excited level's tabulated quadrupole moment Q of −132 mb (Stone, IAEA, INDC(NDS)-0833, 2021).", "The isomer shift is against CaSnO₃ or SnO₂, from the density at the nucleus by a straight line that is fitted to the measured shifts of 27 sites. How well it ranks similar crystals hasn't been tested.", "Spin–orbit coupling is left out, which can move the gradients at and beside Au and Sn. In our tests it moved some heavy elements' by next to nothing, and Bi's in Bi₂Se₃ by over half.", "Where the asymmetry is near 1, the signs and Vzz's axis say little."], "caution": "The crystal's structure or ground state is in some doubt; see the notes after the results.", "structure": {"cell": {"a": 6.063, "b": 4.421, "c": 8.305, "beta": 110.71}, "sites": [["Y", "2e", 0.2108, 0.25, 0.4384], ["Y", "2e", 0.224, 0.25, 0.9185], ["Au", "2e", 0.677, 0.25, 0.2964], ["Sn", "2e", 0.6694, 0.25, 0.7911]], "relaxed_in": "r²SCAN", "starting_structure": "a calculated one from the Alexandria database"}, "values": {"sites": {"Sn": {"isomer_shift_mm_per_s": 1.81, "quadrupole_splitting_mm_per_s": -0.24, "Vzz_1e21_V_per_m2": 2.55, "asymmetry": 0.85, "Vzz_axis": "along b"}}}, "ground_state": {"method": "r²SCAN", "program": "dft", "energy_above_hull_meV_per_atom": 25, "magnetic_order": "none"}, "notes_on_the_results": {"notes": ["By Löwdin's projections, Sn's valence shell holds 1.41 s and 3.48 p electrons, of which the p orbital along the axis of Vzz holds 1.14 electrons, and the two across it 1.17 each on average. These counts move charge from anions to cations, so they compare only between sites with like neighbours, and to about 0.03 electron. In our tests an imbalance of under 0.2 electron followed the gradient poorly. In a few test crystals an s electron was worth about +3.6 mm/s of shift, and a p electron −0.4.", "The remaining notes are on the crystal's structure and ground state.", "Another structure of this formula, one from OQMD in space group Amm2, lies 8 meV per atom below the crystal."]}, "run_times": {"this_property": ["r²SCAN single point with electric field gradients, 2 runs (8 atoms): 15 s (880 k-points) and 35 s (1,920 k-points) on 16 vCPUs (AMD EPYC).", "r²SCAN single point (8 atoms, 432 k-points): 18 s on 16 vCPUs (AMD EPYC).", "Together these used 18 vCPU-minutes."]}}